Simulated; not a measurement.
{"formula": "Ba3Al2Se6", "space_group": "C2/c", "property": "surface energy and band edges", "of": {"face": "(0 0 1)", "termination": "Ba, with Se at 0.28 Å beneath it as cut"}, "method": {"name": "r²SCAN+rVV10 on a slab, with HSE06 for the band edges that are marked so", "program": "dft", "known_error": "In our tests on ten faces, ionisation energies were on average 0.4 eV off in HSE06 and 0.8 in r²SCAN, and up to 1.1 and 1.7 too low (MgO), and seven faces' affinities 0.3 and 0.4 eV off on average, and up to 0.9 and 1.2; the surface energy is untested."}, "notes": ["The band edges are the crystal's own, and leave out the face's states in the gap.", "The cut breaks 14.2 Ba–Se (3.24 to 3.54 Å) and 2.8 Al–Se (2.45 Å) bonds per nm², for the two new faces together.", "The slab is bare and stoichiometric. A learned potential (PET-OMat) chose its cut and starting positions, from which r²SCAN+rVV10 relaxed it, with its middle held. A reconstruction may have been missed.", "The remaining notes are on the crystal's structure and ground state.", "The gap in r²SCAN+rVV10 is typically 20 to 30% too narrow, by our tests."], "caution": "Some of these results are doubtful; see the notes after them.", "structure": {"cell": {"a": 9.422, "b": 14.949, "c": 9.388, "beta": 91.79}, "sites": [["Ba", "4e", 0, 0.0354, 0.25], ["Ba", "8f", 0.0956, 0.3616, 0.0123], ["Al", "8f", 0.1837, 0.1639, 0.5652], ["Se", "8f", 0.0628, 0.1418, 0.9575], ["Se", "8f", 0.1805, 0.4533, 0.3335], ["Se", "8f", 0.2243, 0.3083, 0.6718]], "relaxed_in": "r²SCAN+rVV10", "starting_structure": "a guess, made by putting other elements into another crystal's structure, and relaxing or resizing it with learned potentials", "slab": {"atoms": 66, "thickness_A": 28.2, "surface_cell": {"a": 8.84, "b": 8.84, "gamma": 115.6}}}, "values": {"surface_energy_J_per_m2": 0.61, "ionisation_energy_eV": 5.15, "electron_affinity_eV": 2.17, "ionisation_energy_hse06_eV": 5.44, "electron_affinity_hse06_eV": 1.95, "gap_at_face_eV": 2.7, "filled_surface_states_above_valence_top_eV": 0.27, "tensile_surface_stress_averaged_over_directions_N_per_m": 0.3, "outer_atoms_move_out_from_slab_middle_A": {"Ba": -0.76}}, "ground_state": {"method": "r²SCAN+rVV10", "program": "dft", "energy_above_hull_meV_per_atom": 7, "magnetic_order": "none"}, "notes_on_the_results": {"notes": ["Relaxing moves Al atoms by up to 1.1 Å, so the values are of a face that has rearranged, and may no longer end as it was cut."]}, "run_times": {"this_property": ["The learned potential PET-OMat, first guess at the structure, which DFT may not use (22 atoms): 9 s on 4 vCPUs (Intel Xeon).", "The learned potential PET-OMat, screening and relaxations of candidate slabs, 3 runs (at most 128 atoms): from 53 s (1 face) to 8.6 min (16 faces) on 16 vCPUs, summing to 11 min.", "r²SCAN+rVV10 relaxation in a fixed cell, 6 runs (4 k-points, cell with vacuum): from 22 s (44 atoms, 5 steps) to 65 s (66 atoms, 7 steps) on 16 vCPUs, summing to 4.2 min.", "r²SCAN+rVV10 single point, 12 runs: from 11 s (22 atoms, 36 k-points) to 77 s (66 atoms, 9 k-points, cell with vacuum) on 16 vCPUs, summing to 6.4 min.", "r²SCAN+rVV10 single point with band energies, 4 runs: from 7 s (22 atoms, 3×3×3 k-mesh, bands at 1 k-point) to 2.3 min (66 atoms, 9 k-points, bands at 14 k-points, cell with vacuum) on 16 vCPUs, summing to 6.0 min.", "r²SCAN+rVV10 single point with band energies (22 atoms, 12 k-points, bands at 1 k-point): 20 s on 4 vCPUs (Intel Xeon).", "HSE06 single point with band energies (22 atoms, 3×3×3 k-mesh, bands at 5 k-points): 47 s on 32 vCPUs (Intel Xeon).", "HSE06 single point, 3 runs (44 atoms, cell with vacuum): from 44 s (2 k-points) to 3.6 min (4 k-points) on 16 vCPUs, summing to 6.6 min.", "Together these used 9.7 vCPU-hours.", "These runs were for 3 cuts of its faces together."]}}